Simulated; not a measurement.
{"formula": "Ra2PdAmO6", "space_group": "Fm-3m", "property": "relaxed structure and formation energy", "method": {"name": "r²SCAN", "program": "dft", "known_error": "On compounds of Pa to Cm in our tests, with or without rVV10, it missed over 50 measured formation enthalpies by 0.07 to 0.08 eV per atom and 147 volumes by 2.2% on average."}, "notes": ["DFT took every step of the relaxation. No distortion of lower symmetry was looked for, except any that an order of spins or orbitals brings, so the crystal may be unstable against one.", "The values with spin–orbit coupling rest on a further run, with no atom moved and the spins started along c. All the others leave it out. With Pa to Cm we haven't tested the coupling's effect on the formation energy against measurement, and it can differ much between functionals and between programs.", "The hull is built from a list of measured and predicted phases of these elements, in the same method. Most of those were relaxed by a learned potential and then loosely by DFT, which in a few left the potential's cell as it was.", "In our tests the cohesive energies of 22 transition metals missed by 0.4 eV per atom on average, and a compound carries its elements' errors in proportion.", "In our tests the cohesive energies of Th to Cm missed by up to 1 eV per atom.", "The density takes Am's mass number as 243.", "The states at the Fermi level are averaged over about 0.1 eV.", "Our list of phases has no other structure of this formula, so none was compared.", "Nearly all the compounds of Am and Ra from which the hull is built are copies of like elements' compounds, so a missing competing phase is likelier than usual.", "A partly filled 5f shell has several states in r²SCAN, and a calculation can end in one that is up to 0.1 eV per atom above the lowest, with another gap and another ranking of the magnetic orders. In our tests against measurement, r²SCAN bound trivalent americium too weakly, by about 0.8 eV for each Am atom, and tetravalent by 0.4. So it can make americium divalent where it really isn't.", "The moments on americium are the spins alone, without the orbital moment. In trivalent americium, the usual kind, the orbital moment cancels the spin, so americium may really have no moment.", "Radium and americium have no stable isotopes, so this crystal is radioactive.", "r²SCAN puts the filled 5f levels of americium too high and the empty ones too low, which can close a gap, and then makes its magnetic order unreliable.", "Without a U, r²SCAN can turn an insulating oxide or halide with moments into a metal.", "r²SCAN can give a metal moments that are too large, or that the real one lacks, and can choose the wrong order."], "structure": {"cell": {"a": 8.457}, "sites": [["Ra", "8c", 0.25, 0.25, 0.25], ["Pd", "4a", 0, 0, 0], ["Am", "4b", 0.5, 0.5, 0.5], ["O", "24e", 0.243, 0, 0]], "relaxed_in": "r²SCAN", "before_relaxation": {"source": "a guess, made by putting other elements into another crystal's structure, with its cell estimated from like compounds, by learned potentials and a fit to DFT's volumes", "space_group": "Fm-3m", "cell": {"a": 8.458}, "sites": [["Ra", "8c", 0.25, 0.25, 0.25], ["Pd", "4a", 0, 0, 0], ["Am", "4b", 0.5, 0.5, 0.5], ["O", "24e", 0.2384, 0, 0]]}}, "values": {"formation_energy_eV_per_atom": -2.295, "energy_above_hull_meV_per_atom": 19, "cohesive_energy_eV_per_atom": 4.93, "band_gap_eV": 0.0, "states_at_fermi_level_per_eV_per_atom": 0.32, "unenhanced_sommerfeld_coefficient_mJ_per_K2_per_mol_of_atoms": 0.76, "density_g_per_cm3": 9.85, "volume_Å3_per_atom": 15.12, "magnetic_order": "ferromagnetic", "kind_of_order_is_decided_in_this_method": true, "net_moment_μB_per_formula_unit": 5.0, "formation_energy_with_spin_orbit_eV_per_atom": -2.348, "band_gap_with_spin_orbit_eV": 0.0, "states_at_fermi_level_with_spin_orbit_per_eV_per_atom": 0.27, "dimensions_of_bonding": 3, "is_polar": false, "nearest_neighbours_Å": {"Pd–O": 2.06, "Am–O": 2.17, "Ra–O": 2.99}, "neighbours": {"Ra": "12 O at 2.99 Å [RaO₁₂ cuboctahedron]", "Pd": "6 O at 2.06 Å [PdO₆ octahedron]", "Am": "6 O at 2.17 Å [AmO₆ octahedron]", "O": "1 Pd at 2.06 Å, 1 Am at 2.17 Å and 4 Ra at 2.99 Å"}, "shortest_distances_of_other_pairs_Å": {"Ra–Pd": 3.66, "Ra–Am": 3.66}, "lowest_mixture_of_other_formulas": [{"formula": "RaAmO3", "space_group": "R-3c", "share_of_atoms": 0.5, "formation_energy_eV_per_atom": -3.024, "structure_is_by_analogy": true}, {"formula": "RaPdO3", "space_group": "P6_3mc", "share_of_atoms": 0.5, "formation_energy_eV_per_atom": -1.603, "structure_is_by_analogy": true}], "energy_above_that_mixture_meV_per_atom": 19}, "notes_on_the_results": {"notes": ["Through its 12 O, Ra shares faces with 6 Ra, 4 Pd and 4 Am, and corners with 12 Ra. Through its 6 O, Pd shares faces with 8 Ra, and corners with 6 Am. Through its 6 O, Am shares faces with 8 Ra, and corners with 6 Pd.", "The formation energy is relative to bcc Ra, fcc Pd (ferromagnetic in r²SCAN, unlike the real metal; the moments lower that metal by about 10 meV per Pd atom), distorted double hcp Am (antiferromagnetic in r²SCAN, unlike the real metal) and O₂ molecules.", "The relaxed crystal is itself among the listed phases, one built by analogy with a form of Ba₂CePdO₆."]}, "run_times": {"relaxation_and_ground_state": ["r²SCAN single point, 11 runs (spin-polarised): from 13 s (10 atoms, 5×5×5 k-mesh, light settings) to 61 s (20 atoms, 64 k-points, light settings) on 4 vCPUs (Intel Xeon), summing to 6.1 min.", "r²SCAN single point, 3 runs (spin-polarised): from 27 s (20 atoms, 294 k-points) to 2.9 min (40 atoms, 100 k-points) on 16 vCPUs (Intel Xeon), summing to 4.5 min.", "r²SCAN relaxation, 3 runs (spin-polarised): from 29 s (10 atoms, 7×7×7 k-mesh, 5 steps) to 3.4 min (40 atoms, 49 k-points, 8 steps) on 16 vCPUs, summing to 4.6 min.", "r²SCAN single point with band energies (10 atoms, 9×9×9 k-mesh, bands at 68 k-points, spin-polarised): 23 s on 16 vCPUs (Intel Xeon).", "r²SCAN single point with band energies, 2 runs (10 atoms, 9×9×9 k-mesh, spin-polarised): 58 s (bands at 6 k-points) and 60 s (bands at 11 k-points) on 4 vCPUs (Intel Xeon).", "r²SCAN single point with density of states (10 atoms, 5×5×5 k-mesh, 10×10×10 k-mesh for the density of states, spin-polarised): 30 s on 4 vCPUs (Intel Xeon).", "r²SCAN+SOC single point with density of states (10 atoms, 5×5×5 k-mesh, 10×10×10 k-mesh for the density of states): 92 s on 16 vCPUs (Intel Xeon).", "Together these used 3.5 vCPU-hours."]}}